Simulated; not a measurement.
{"property": "adsorption energy", "adsorbate": "Pt(MeCp)Me3", "adsorbate_name": "trimethyl(methylcyclopentadienyl)platinum", "adsorbate_formula": "C9H16Pt", "surface": "bare CoSi₂(111), ending in a Si–Co–Si trilayer", "series": ["Adsorption of Pt(MeCp)Me3 on bare silicides and aluminides, changing the compound"], "definition": "The energy of the slab with one adsorbate, less those of the relaxed clean slab and the free adsorbate, so that a negative one means binding. It has no zero-point, thermal or spin–orbit term.", "method": "Plane-wave PAW DFT, with a dipole correction and Gaussian smearing of 0.2 eV, extrapolated to none. r²SCAN+rVV10 relaxed the slabs at a cutoff of 570 eV with a shifted 3×3 mesh. rev-vdW-DF2 and vdW-DF2 each relaxed the lowest structure and its references again, with no search of its own (so a looser form may be lower in it) and with the slab scaled to its own lattice, at 510 eV (570 for vdW-DF2). The free adsorbate is in a box, at Γ with 0.01 eV of smearing, relaxed from a conformer that the learned potential OrbMol chose. The DFT code's cutoffs are the middle of a smooth edge, and its single points have its search for lower electronic states. The slab's runs have no spin.", "slab": "The slab was cut from the bulk crystal, with 3 Si–Co–Si trilayers. The lowest is held at the bulk's places. Its cell has 54 Si and 27 Co, and one adsorbate on one side, which is 0.91 per nm².", "search": "The learned potential PET-MAD with D3 and another learned potential proposed poses from 240 starts and 48 further moves. DFT took a few steps in 14 trials, and went on to relax 4. The search was for the whole molecule, and didn't look for its reactions, whose products may lie much lower. A further search with PET-MAD, from 80 more starts, let the molecule's ligands slip on its metal, and DFT's trials include its best whole poses. Starts were put in contact, so a barrier may lie between the gas and a structure here.", "known_errors": "This sort of face wasn't checked against measurements. On others r²SCAN+rVV10 mostly bound small adsorbates too strongly, with mean errors of 23% for atoms, radicals and CO on bare metals, 31% for other molecules there and 41% on bare conducting compounds. Against the RPA on its own structures, on Cu, Ru, Mo and TiN, r²SCAN+rVV10 bound molecules more strongly by 0.42 eV on average (44%, in 38 cases), and atoms and radicals by 0.45 eV (12%, in 17). rev-vdW-DF2 did so by 21% and 13%. In 70 random cases, two searches that were at least as thorough as this one differed by over 0.05 eV in five (by up to 1.2 eV, or about 50%), and in a sixth only one of them found a minimum with the molecule whole. So a lower structure is missed in a few per cent or more. In 25 cases, 1.3 to 2 times the area moved the energy by 0.02 eV on average (1%), and 0.19 at most. On ten metallic faces two more held layers moved CO's and O's energies by 0.06 eV on average (2%), and by 0.13 at most.", "adsorption_energy_eV": {"r²SCAN+rVV10": -0.87, "rev-vdW-DF2": -0.69, "vdW-DF2": -0.54}, "agreement": "The 3 functionals agree on the sign. They span 0.33 eV, or 38% of r²SCAN+rVV10's value.", "log10_of_the_desorption_rate_per_s": {"about": "Only an estimate, which takes the binding energy for the barrier. Its prefactor of 1e16 per second is assumed, and could be off by two or three powers of ten. Each 0.1 eV of error in the energy is about another, and r²SCAN+rVV10 mostly binds too strongly, so the true rate is probably higher, and may lie outside the range. A reaction may come first.", "150 °C": {"r²SCAN+rVV10": 6, "range_over_the_functionals": [6, 10]}, "300 °C": {"r²SCAN+rVV10": 8, "range_over_the_functionals": [8, 11]}}, "in_r²SCAN+rVV10": {"geometry": {"about": "A bond here is a distance within 0.4 Å of the sum of two covalent radii, or 0.3 Å with H.", "binding": "1 of its C is bonded to 1 Si of the surface.", "bonds_to_the_surface": {"adsorbate C (which had bonds to 2 C, 1 H and 1 Pt) to surface Si": {"ang": [2.2], "bond_index_ICOBI": [0.41]}}, "height_of_its_lowest_C_over_the_outermost_Si_ang": 2.15, "its_most_changed_bonds_free_and_adsorbed_ang": {"Pt–C": [[2.325, 2.447], [2.332, 2.361], [2.349, 2.365], [2.059, 2.05]], "C–C": [[1.413, 1.462], [1.431, 1.468], [1.434, 1.397], [1.421, 1.449]], "C–H": [[1.079, 1.089], [1.079, 1.081], [1.09, 1.092], [1.093, 1.095]]}, "largest_move_in_the_slab_but_for_H_ang": {"Co": 0.1}, "shortest_distance_to_its_periodic_images_ang": 5.23}, "parts_of_the_energy_eV": {"straining_the_slab": 0.06, "straining_the_adsorbate": 0.35, "between_its_periodic_images_without_the_slab": -0.01, "joining_the_two_in_those_shapes": -1.27}, "rVV10's_term_within_the_whole_eV": -0.55, "bader_charges_e": {"net_on_the_adsorbate's_atoms": 0.1, "at_its_closest_bonds_before_and_after": {"adsorbate C (which had bonds to 2 C, 1 H and 1 Pt)": [-0.09, -0.37], "surface Si": [0.41, 0.66]}}, "dipole_of_the_free_adsorbate_debye": 1.8, "work_function_clean_and_covered_eV": [5.33, 3.89], "structure": {"about": "In Å, from the slab's nearest atom, with z along the outward normal.", "cell_ang": [[11.259, 0.0, 0.0], [-5.629, 9.75, 0.0], [0.0, 0.0, 29.0]], "adsorbate": ["Pt 0.11 0.02 4.62", "C 0.27 1.25 2.66", "C 1.59 1.13 3.14", "C 2.51 2.23 3.52", "C 1.92 -0.28 3.13", "C 0.83 -1.00 2.65", "C -0.19 -0.06 2.19", "H -0.26 2.18 2.50", "H 3.05 2.00 4.44", "H 1.97 3.17 3.65", "H 3.25 2.38 2.73", "H 2.87 -0.69 3.44", "H 0.77 -2.07 2.53", "H -1.25 -0.33 2.15", "C 1.11 0.47 6.35", "H 1.99 -0.17 6.40", "H 0.48 0.31 7.22", "H 1.40 1.52 6.29", "C -0.53 -1.66 5.60", "H 0.29 -2.37 5.67", "H -1.34 -2.09 5.01", "H -0.90 -1.44 6.61", "C -1.45 1.03 5.48", "H -2.29 0.97 4.78", "H -1.74 0.60 6.44", "H -1.17 2.08 5.63"], "nearest_atoms_of_the_slab": ["Si 0.00 0.00 0.00", "Si 1.88 -3.26 0.01", "Si -1.88 3.25 0.04", "Si 1.88 3.25 0.03", "Co -1.89 1.09 -0.68", "Si -3.76 0.01 0.04", "Co 0.00 -2.18 -0.70", "Si 3.74 0.00 0.05", "Si 5.63 3.25 0.09", "Si -1.89 -1.09 -1.37", "Si -1.87 -3.26 0.04", "Co 1.88 1.08 -0.67", "Co 0.00 4.33 -0.57", "Co 3.76 4.33 -0.58", "Si 0.00 2.18 -1.38"]}}, "as_the_other_functionals_relaxed_it": {"rev-vdW-DF2": {"lattice_longer_by_percent": 0.8, "binding": "Its C is near enough to the surface's Si for a long or partial bond.", "distance_from_its_C_to_Si_ang": 2.41}, "vdW-DF2": {"lattice_longer_by_percent": 3.1, "binding": "No atom of it is within bonding distance of the surface, and it has no ordinary hydrogen bond.", "distance_from_its_C_to_Si_ang": 3.39}}, "orbital_levels_from_the_vacuum_eV": {"about": "An empty level within 1.2 eV of the vacuum is left out.", "r²SCAN+rVV10": {"free_adsorbate": {"highest_filled": -5.28}}}, "runs_below": "They are those on the slab with its adsorbate, and any that ran out of memory. The references' had like inputs, and are left out with their warnings. The first steps were stopped after six on purpose, which the DFT code can call a failure.", "run_times": ["relaxations with a learned potential, and not DFT (107 atoms): 92 s on one shared H100.", "search for poses with the learned potential PET-MAD-S 1.6.0 and D3, 2 runs (107 atoms): 1,448 to 1,945 s each on 16 vCPUs (AMD EPYC, Intel Xeon).", "r²SCAN+rVV10 first steps from several poses in the DFT code, 4 runs (107 atoms): 1,086 to 4,576 s each on 8 vCPUs (AMD EPYC, Intel Xeon).", "r²SCAN+rVV10 relaxation, 4 runs (107 atoms): 821 to 2,579 s each on 8 vCPUs (AMD EPYC, Intel Xeon).", "r²SCAN+rVV10 single point (107 atoms): 1,181 s on 8 vCPUs (Intel Xeon).", "rev-vdW-DF2 relaxation (107 atoms): 684 s on 8 vCPUs (AMD EPYC).", "rev-vdW-DF2 single point (107 atoms): 93 s on 8 vCPUs (AMD EPYC).", "vdW-DF2 relaxation (107 atoms): 2,181 s on 8 vCPUs (Intel Xeon).", "vdW-DF2 single point (107 atoms): 283 s on 8 vCPUs (Intel Xeon)."]}